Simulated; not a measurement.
{"formula": "Ni4IrCu", "space_group": "C2/m", "property": "plasma frequency and Fermi velocity", "method": {"name": "r²SCAN", "program": "The DFT code and BoltzTraP2 26.3.1", "known_error": "In our tests on 28 metals, its plasma frequencies missed the measured ones by 13% in the median and were mostly too high, most of all in the magnets Fe and FeSn, at 1.7 and 2.6 times the measured."}, "notes": ["BoltzTraP2 interpolated the bands from 2114 irreducible k-points. The sums over the Fermi surface are at 300 K, without spin–orbit coupling. The plasma frequency is Drude's, unscreened. All electrons are taken to have one mean free path λ, which isn't calculated. Correlations that make electrons heavier are left out.", "These are the figures of the magnetic order that is given, and can change much with that order.", "The remaining notes are on the crystal's structure and ground state.", "r²SCAN can give a metal moments that are too large, or that the real one lacks, and can choose the wrong order."], "structure": {"cell": {"a": 4.371, "b": 7.571, "c": 4.383, "beta": 109.49}, "sites": [["Ni", "4g", 0, 0.3328, 0], ["Ni", "4h", 0, 0.1679, 0.5], ["Ir", "2a", 0, 0, 0], ["Cu", "2d", 0, 0.5, 0.5]], "relaxed_in": "r²SCAN", "starting_structure": "a calculated one from the Alexandria database"}, "values": {"plasma_frequency_eV": 4.36, "rms_fermi_velocity_1e5_m_per_s": 2.75, "resistivity_times_mean_free_path_1e-16_ohm_m2": 9.24, "lowest_plasma_frequency_eV": 3.88, "highest_plasma_frequency_eV": 4.58, "resistivity_times_mean_free_path_along_best_axis_1e-16_ohm_m2": 8.34, "resistivity_times_mean_free_path_along_worst_axis_1e-16_ohm_m2": 10.6, "spin_polarisation_of_current_percent": 40}, "ground_state": {"method": "r²SCAN", "program": "dft", "energy_above_hull_meV_per_atom": 37, "magnetic_order": "ferromagnetic"}, "notes_on_the_results": {"notes": ["The plasma frequency is 4.58 eV along b, 4.57 normal to the bc plane and 3.88 along c, with a root mean square of 4.36.", "The resistivity times λ is 8.34 × 10⁻¹⁶ Ω m² at 10° from [101], 9.04 along b and 10.6 at 10° from [10−1], with a harmonic mean of 9.24.", "The mean plasma frequency is 3.65 eV for the majority spin and 2.39 eV for the minority spin, which add in squares. In these sums the two spins have 0.20 and 0.90 states per eV and atom, with root-mean-square velocities of 5.43 and 1.66 × 10⁵ m/s. With one relaxation time, the current's spin polarisation is 40%, in favour of the majority spin."]}, "run_times": {"this_property": ["r²SCAN single point with band energies, 9 runs (6 atoms, 11×11×11 k-mesh, spin-polarised): from 14 s (bands at 286 k-points) to 28 s (bands at 529 k-points) on 16 vCPUs (AMD EPYC), summing to 3.5 min.", "BoltzTraP2, band interpolation and Boltzmann transport, 3 runs (6 atoms): from 18 s (15 bands, 286 irreducible k-points) to 41 s (15 bands, 2,114 irreducible k-points) on 4 vCPUs (AMD EPYC), summing to 78 s.", "Together these used 61 vCPU-minutes."]}}